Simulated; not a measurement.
{"formula": "Cs3RbK2I6", "space_group": "C2/m", "property": "electric field gradients and quadrupole couplings", "method": {"name": "r²SCAN+rVV10", "program": "dft", "known_error": "In our tests on 74 crystals, 83 quadrupole couplings of various elements lay typically 10% from the measured ones, and within 25% four times in five, though small ones can be far off."}, "notes": ["The gradients are for atoms at rest. Vzz is the tensor's principal value of largest size. A coupling is the size of eQVzz/h, for the isotope's tabulated quadrupole moment Q (Stone, IAEA, INDC(NDS)-0833, 2021). A site's number counts its element's sites in the structure's order.", "Spin–orbit coupling is left out, which can move the gradients at and beside I. In our tests it moved some heavy elements' by next to nothing, and Bi's in Bi₂Se₃ by over half.", "The remaining notes are on the crystal's structure and ground state.", "The gap of a halide in r²SCAN+rVV10 is typically 25 to 35% too narrow, by our tests.", "With spin–orbit coupling a gap in r²SCAN+rVV10 is usually too narrow, so it needn't be nearer the real one than the gap without."], "values": {"sites": {"Cs1": {"Vzz_1e21_V_per_m2": -2.79, "asymmetry": 0.59, "isotope": "133Cs", "quadrupole_coupling_size_MHz": 0.232, "highest_NQR_line_MHz": 0.048}, "Cs2": {"Vzz_1e21_V_per_m2": -2.38, "asymmetry": 0.33, "isotope": "133Cs", "quadrupole_coupling_size_MHz": 0.197, "highest_NQR_line_MHz": 0.042}, "Rb": {"Vzz_1e21_V_per_m2": 1.09, "asymmetry": 0.36, "isotope": "87Rb", "quadrupole_coupling_size_MHz": 3.53, "highest_NQR_line_MHz": 1.8}, "K": {"Vzz_1e21_V_per_m2": 0.32, "asymmetry": 0.06, "isotope": "39K", "quadrupole_coupling_size_MHz": 0.467, "highest_NQR_line_MHz": 0.234}, "I1": {"Vzz_1e21_V_per_m2": -1.27, "asymmetry": 0.32, "Vzz_axis": "along a (towards a neighbouring Cs)", "isotope": "127I", "quadrupole_coupling_size_MHz": 21.1, "highest_NQR_line_MHz": 6.2}, "I2": {"Vzz_1e21_V_per_m2": -0.35, "asymmetry": 0.29, "Vzz_axis": "at 25° to its shortest bond (to K)", "isotope": "127I", "quadrupole_coupling_size_MHz": 5.87, "highest_NQR_line_MHz": 1.73}, "I3": {"Vzz_1e21_V_per_m2": 1.48, "asymmetry": 0.2, "Vzz_axis": "along its bonds to Cs and K", "isotope": "127I", "quadrupole_coupling_size_MHz": 24.7, "highest_NQR_line_MHz": 7.35}}}, "structure": {"cell": {"a": 22.839, "b": 5.198, "c": 10.501, "beta": 104.07}, "sites": [["Cs", "2a", 0, 0, 0], ["Cs", "4i", 0.3349, 0, 0.6672], ["Rb", "2c", 0, 0, 0.5], ["K", "4i", 0.3319, 0, 0.1645], ["I", "4i", 0.1644, 0, 0.6007], ["I", "4i", 0.1721, 0, 0.0693], ["I", "4i", 0.4924, 0, 0.256]], "relaxed_in": "r²SCAN+rVV10", "starting_structure": "a calculated one from the Alexandria database"}, "ground_state": {"method": "r²SCAN+rVV10", "program": "dft", "energy_above_hull_meV_per_atom": 27, "magnetic_order": "none"}, "notes_on_the_results": {"notes": ["By Löwdin's projections, I1's p orbital along the axis of Vzz holds 1.86 electrons, and the two across it 1.86 each on average; I2's p orbital along the axis of Vzz holds 1.86 electrons, and the two across it 1.86 each on average; I3's p orbital along the axis of Vzz holds 1.85 electrons, and the two across it 1.86 each on average. These counts move charge from anions to cations, so they compare only between sites with like neighbours, and to about 0.03 electron. In our tests an imbalance of under 0.2 electron followed the gradient poorly."]}, "run_times": {"this_property": ["r²SCAN+rVV10 single point with electric field gradients (12 atoms, 80 k-points): 21 s on 16 vCPUs (Intel Xeon).", "r²SCAN+rVV10 single point (12 atoms, 80 k-points): 28 s on 16 vCPUs (Intel Xeon).", "Together these used 13 vCPU-minutes."]}}